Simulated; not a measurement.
{"material": "amorphous Al₀.₇Ga₀.₃O₁.₀₉N₀.₂₇ on Ge", "family": "amorphous insulators on silicon, germanium and other cubic channels", "design": {"channel": "Ge", "host": "Al", "guest": "Ga", "share": 0.3, "nitrogen": 0.2}, "what": "band alignment of amorphous Al₀.₇Ga₀.₃O₁.₀₉N₀.₂₇ and Ge(001), as the mean of 10 stacks", "method": "A stack is periodic, with two abrupt interfaces on Ge(001), and has no native oxide, interlayer or hydrogen. No fixed charge is added. The insulator has just enough extra anions to take the electrons of the faces' cut bonds. The insulator was melted and quenched between the faces by the learned potential PET-MAD, with every mass set to 25 u, under restraints that keep the channel whole, its back bonds free of anions, the anions apart and the film unpolarised. Then r²SCAN relaxed it for up to about eight steps at one k-point, with the channel's inner planes held, and lined up the two sides by the potentials at their atoms. The insulator's edges are medians over 6 cells of the glass alone, which PET-MAD quenched and r²SCAN relaxed. They are from PBE0 with 1/ε∞ of exact exchange, in one snapshot of PET-MAD's zero-point and 300 K vibrations. The channel's edges are HSE06's at r²SCAN's lattice, with the valence edge raised as spin–orbit coupling raises r²SCAN's. The code is our DFT code, but for the channel's lattice and spin–orbit shift and the glass's ε∞, which are VASP's. VASP is version 6.6.1, in our patched build r9 for the channel, and our patched build r10 for the permittivity. Stacks and cells of the glass are tested by their structures, with limits of our own, and those that fail are left out of the means. A stack fails if no chain of bonds leads through its insulator, if it holds a molecule of N₂, or if it partly crystallised. A cell of the glass fails for either of the last two reasons, and also counts as partly crystallised if neighbouring cations' bond-order vectors q₆ overlap by over 0.5 on average. One with a bond between two anions is also run in r²SCAN on 2×2×2 k-points, and fails unless it has a gap of at least 0.5 eV there. Any that fail several tests are counted under only one. The method's own check against measurements was made without these tests. PET-MAD gives forces in two ways, as the gradient of its energy and by a quicker direct prediction, which needn't agree with it. The glass alone was quenched with the gradient. The stacks, and the glasses in the method's own check against measurements, were quenched with the direct forces. On average, the middles of the stacks' films are 93% as dense as the glass. In 5 of the 10 stacks that count, the potential bends inside the channel as if that had lost electrons to the film. The optical permittivity is from r²SCAN in VASP.", "check_against_measurements": {"summary": "This method failed its check, against internal photoemission from one group on 12 channels and photoemission from seven groups on silicon. Between channels, a change in the insulator's conduction edge over the channel's valence edge was 0.68 eV off (root mean square), where 0.5 was allowed and predicting no change gives 0.70. A change of insulator was 0.69 eV off for electrons, against 0.64, and 0.87 for holes, against 0.92. Without silica, both were about twice as far off as predicting no change. Against internal photoemission, the conduction edges of insulators other than silica lay 0.5 eV too low on silicon, on average, and 0.5 eV too high on germanium. Barriers for holes were 0.7 eV too high on average, and Al₂O₃'s and HfO₂'s on silicon 0.9 to 2.3 eV too high. Nine of the alloy channels weren't compared, SiGe among them. The channel's gap, which the barrier for electrons subtracts, is unchecked, as are the density, the permittivity and the bonds.", "properties": {}}, "caveats": ["The potential feels no long-range field, and it sets where the ions near the interface end up, and so the interface's dipole. Melting eight pairs again in r²SCAN moved their mean barriers by up to 0.7 eV, and the standard errors leave that out.", "A stack has a gap if r²SCAN gives it over 0.3 eV at its one k-point. The others are averaged in, and the mean is unsound if they are the majority.", "By our own rule, a cell is partly crystallised if its cations' strongest Bragg peak is over half a perfect crystal's. Glassy ones have 0.15 to 0.4 of it, and some lie between.", "The hybrid's gaps of these glasses can miss those of real films by about 2 eV either way. Silica's is 9.9 eV against a measured 8.9 (Afanas'ev and Stesmans, 2000)."], "percent_of_stacks_with_a_gap": 70.0, "channel_gap_ev": 0.618, "values": {"electron_barrier_ev": null, "hole_barrier_ev": null, "insulator_gap_ev": 5.137, "density_g_cm3": 3.765, "optical_permittivity": 3.297}, "standard_errors_of_sampling": {"electron_barrier_ev": null, "hole_barrier_ev": null, "insulator_gap_ev": 0.041, "density_g_cm3": 0.042, "optical_permittivity": 0.022}, "standard_deviation_between_stacks_ev": null, "with_the_glass_edges_from": {"r2scan": {"electron_barrier_ev": null, "hole_barrier_ev": null}, "hse06": {"electron_barrier_ev": null, "hole_barrier_ev": null}, "dielectric_dependent_pbe0_at_rest": {"electron_barrier_ev": null, "hole_barrier_ev": null}}, "tests_of_the_structures": {"stacks": {"calculated": 10, "passed": 10}, "cells_of_the_glass": {"calculated": 6, "passed": 6}}, "definitions": "The barrier for holes is the channel's valence edge less the insulator's, and that for electrons is the insulator's conduction edge less the channel's. By our own rule, the glass's valence edge passes over one filled level for every 20 anions, which in oxides usually puts it 0.2 to 0.7 eV under the highest, and with nitrogen can put it further. Its conduction edge passes over up to as many empty levels that are spread over fewer than ten atoms.", "notes_on_the_results": {"why_null": "Values of electron_barrier_ev, hole_barrier_ev and standard_deviation_between_stacks_ev that aren't known to be sound are left out."}, "run_times": ["r²SCAN and HSE06 on the channel's crystal in our DFT code (8 atoms): 44 s on 16 vCPUs (Intel Xeon).", "melt and quench of the insulator on the channel with PET-MAD, 10 runs (261 atoms): 768 to 1,365 s each on 16 vCPUs (AMD EPYC, Intel Xeon).", "r²SCAN relaxation of the stack in our DFT code, 10 runs (261 atoms): 346 to 709 s each on 16 vCPUs (Intel Xeon).", "melt, quench and vibrations of the glass with PET-MAD, on its energy's gradient, 6 runs (125 atoms): 3,191 to 5,780 s each on 4 vCPUs (AMD EPYC, Intel Xeon).", "r²SCAN relaxation of the glass in our DFT code, 6 runs (125 atoms): 97 to 884 s each on 16 vCPUs (AMD EPYC, Intel Xeon).", "levels of the glass in our DFT code, once with HSE06 and twice with dielectric-dependent PBE0, 6 runs (125 atoms): 226 to 333 s each on 16 vCPUs (AMD EPYC, Intel Xeon)."]}